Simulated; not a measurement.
{"formula": "NbFe4Ga", "space_group": "F-43m", "property": "orbital make-up of the electronic states", "method": {"name": "r²SCAN, with Löwdin's projections of the states", "program": "our DFT code", "known_error": "In our tests on 61 crystals, our DFT code and VASP agreed within 0.05 eV on a centre and 1 point on a share nine times in ten, but another choice of orbitals often changes a share by 10 to 60% of itself, and typically moves a centre by 0.1 eV, or by 0.3 for an early metal's d and 0.7 for a metal's p."}, "notes": ["Our DFT code projects the states on free atoms' orbitals, made orthogonal by Löwdin's method, and our own script averages over energy, so counts and shares are approximate.", "A shell's centre is the mean energy of the middle 80% of its filled states, over all its element's atoms, and its marks are the means around their 10% and 90% points. Its count includes its share of the bonds, so a formally empty shell has one too.", "Energies are from the Fermi level, and states are counted down to −12 eV, or −17 for Nb 4d, Ga 4s and Ga 4p. A shell may have gaps between its marks, so its centre is a mean and needn't be a level. Weight in a distant band can pull a mark far out, and the centre too.", "Densities of states are of both spins, and are converged to about 5%, except beside narrow peaks and in dips. Those at the Fermi level are averaged over about 0.1 eV, so beside a steep edge they take in its tail.", "The rest of the states lies in shells that aren't named, such as most elements' outer s, or in no orbital, as between the atoms. Most metals' empty p shells aren't projected on, so their neighbours' counts and shares take in part of that weight.", "The remaining notes are on the crystal's structure and ground state.", "r²SCAN puts the magnetic metals Cr, Fe and Co too low in energy beside many of their compounds, so one that has been made can seem unstable, most of all where that element is among its competing phases.", "r²SCAN can give a metal moments that are too large, or that the real one lacks, and can choose the wrong order."], "structure": {"cell": {"a": 6.795}, "sites": [["Nb", "4a", 0, 0, 0], ["Fe", "16e", 0.6245, 0.6245, 0.6245], ["Ga", "4c", 0.25, 0.25, 0.25]], "relaxed_in": "r²SCAN", "starting_structure": "a calculated one from the Alexandria database"}, "values": {"filled_shells": {"Nb 4d": {"electrons_per_atom": 4.4, "centre_eV": -2.74, "lower_mark_eV": -5.3, "upper_mark_eV": -0.8}, "Fe 3d": {"electrons_per_atom": 6.8, "centre_eV": -2.58, "lower_mark_eV": -4.5, "upper_mark_eV": -0.8}, "Ga 4s": {"electrons_per_atom": 1.2, "centre_eV": -7.52, "lower_mark_eV": -9.0, "upper_mark_eV": -3.1}, "Ga 4p": {"electrons_per_atom": 2.7, "centre_eV": -3.74, "lower_mark_eV": -6.1, "upper_mark_eV": -1.0}}, "states_at_the_fermi_level_per_eV_per_atom": 0.44, "mean_states_per_eV_per_atom_in_ranges_from_the_fermi_level": {"−1.5 to 0 eV": 0.9, "−0.3 to 0 eV": 0.48, "0 to 0.3 eV": 0.69, "0 to 1.5 eV": 0.75}, "shares_at_the_fermi_level_percent": {"Fe 3d": 61, "Nb 4d": 16, "Ga 4p": 10, "Ga 4s": 1, "the rest": 12}, "states_at_the_fermi_level_per_eV_per_atom_of_its_element": {"Nb 4d": 0.41, "Fe 3d": 0.41, "Ga 4s": 0.028, "Ga 4p": 0.26}}, "ground_state": {"method": "r²SCAN", "program": "our DFT code", "energy_above_hull_meV_per_atom": 98, "magnetic_order": "ferrimagnetic"}, "notes_on_the_results": {"notes": ["Within 1.5 eV of the Fermi level the density of states, per eV and atom and averaged over about 0.1 eV, is highest (1.78) at the lower end of that range. Within 1.5 eV of the Fermi level it is lowest (0.33) at +0.60 eV."]}, "run_times": {"this_property": ["Our DFT code, r²SCAN single point with density of states (6 atoms, 9×9×9 k-mesh, 17×17×17 k-mesh for the density of states, spin-polarised): 54 s on 4 vCPUs (AMD EPYC)."]}}